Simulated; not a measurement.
{"material": "amorphous SiO₂/largely crystalline HfO₂ with an oxide layer of 75% Al and 25% Ti", "family": "dipole layers between amorphous silica and largely crystalline hafnia", "design": {"dopant": "Al", "codopant": "Ti", "share": 25}, "added_cations_1e14_per_cm2": {"Al": 5.44, "Ti": 1.81}, "method": "Learned potentials made this structure. NEP89 quenched the two films, and PET-MAD relaxed them, and then, with every mass set to 25 u, melted the middle of the stack at 5000 K, held it at 3200 K for 4.5 ps, cooled it to 1400 K in 9 ps and then to 100 K, and relaxed it. r²SCAN at 500 eV (PAW, Γ point, dipole correction) then relaxed it for up to 12 steps, towards 0.12 eV/Å. Atoms tagged 0 stayed where the potentials put them, and those tagged 2 moved as one body. The undoped stacks' and crystalline oxides' values were calculated beforehand in the DFT code, with the same PAW files. A threshold shift is the vacuum step of a blank, which is the same stack with a layer of HfO₂, less this stack's.", "check_against_measurements": "This method missed its check: for six elements, differences between mean shifts were 0.32 V off, where 0.25 was allowed and predicting no change gives 0.44. That supports a large change's direction, and not its size. The other quantities are unchecked. Measured with Al alone, in other stacks: +40 mV for each 10¹⁴/cm² (Suarez-Segovia et al., IEEE Electron Device Letters), and +0.12 V for 0.56 nm of its oxide (Zheng et al., IEEE Transactions on Electron Devices, 2022). Measured with Ti alone, in other stacks: about +0.25 V for 1 nm of its oxide (Maeng et al., Applied Physics Letters 96, 082905, 2010).", "limits": "There is no silicon channel, gate metal or fixed charge, and the layer was put at the interface by hand. The potentials have no explicit long-range electrostatics. PET-MAD's energies favour large dipoles more than r²SCAN's do, so it probably exaggerates differences between layers. The slab's free faces can set its gap. The melt's height is fixed by an assumed volume for each oxide, which the added thickness mostly repeats.", "note": "This is one small glass. Its step scatters from glass to glass by 0.6 to 1.2 V, depending on the layer, so only the mean of many is a prediction. A state's shares are as the DFT code divides it among the atoms, and another division would give other shares.", "zero_of_the_shifts": "The blank only adds HfO₂ to HfO₂, which should shift nothing, yet its vacuum step lies 0.26 ± 0.05 V from that of the stack with no layer, for an unknown cause. So the zero of these shifts is unsure by about that much, and those from the blank were mostly more negative than the measured ones.", "threshold_shift_of_all_cells_V": {"mean": 0.167, "standard_error": 0.069, "cells": 128, "mean_from_the_stack_with_no_layer": 0.431}, "r2SCAN": {"vacuum_step_hafnia_less_silica_eV": -2.667, "slab_gap_eV": 3.104, "highest_filled_state_shares": {"O": 0.96, "Si": 0.04, "Hf": 0.0, "Al": 0.0, "Ti": 0.0}, "lowest_empty_state_shares": {"O": 0.2, "Si": 0.0, "Hf": 0.04, "Al": 0.0, "Ti": 0.76}, "threshold_shift_V": 1.167, "largest_force_left_eV_per_angstrom": 0.125, "dopants": {"Al": {"effective_coordination_number": 3.64, "oxygen_bond_angstrom": 1.747, "share_of_its_oxygens_on_Si": 0.55, "share_of_its_oxygens_on_Hf": 0.45}, "Ti": {"effective_coordination_number": 4.79, "oxygen_bond_angstrom": 1.918, "share_of_its_oxygens_on_Si": 0.2, "share_of_its_oxygens_on_Hf": 0.7}}, "Si_O_Si_bridges": 41, "oxygens_on_one_Si": 14, "O_O_bonds": 0}, "structure_from_the_learned_potentials": {"cell_angstrom": [10.5, 10.5, 29.0], "elements": "O Si O O O O Si O O O Si O O O Si O O Si O Si O Si O O O Si O Si Si O Si Si O O O O Si O O O O O Si O O O O O Si Si Si Si O O O O O O O O Si O O Si Si Si O O Si O Si O O Hf O Hf Hf Hf Hf O Hf O Hf Hf O O Hf O Hf O Hf O Hf O O Hf O O O Hf O Hf O O O O O O O O O O Hf O O O O O O O O O O O Hf Hf Hf O Hf O O Hf O O O O Hf O Hf O Hf O O O O O O O Al O Al Al O Al O Ti O O Al Al O O O Ti O", "tags": "010100001001101001000101011101000010001111011110110101011011111010010011112211221221121212112222111112212221122121222111122212211112121112222121111111111111111111111", "positions_angstrom": [[2.121, 7.28, 5.402], [6.341, 9.18, 10.084], [10.264, 1.556, 8.137], [7.392, 4.691, 10.302], [2.691, 8.242, 7.892], [8.355, 8.876, 6.957], [4.831, 10.38, 6.286], [0.05, 10.174, 6.177], [4.989, 3.564, 10.548], [6.27, 8.581, 8.525], [0.687, 0.964, 6.914], [0.536, 7.718, 12.423], [1.12, 2.637, 10.282], [10.127, 7.461, 5.774], [0.524, 6.639, 11.237], [0.096, 8.623, 8.189], [5.405, 4.219, 6.552], [5.792, 4.948, 10.232], [1.073, 3.748, 7.742], [0.381, 2.865, 8.897], [3.674, 9.359, 5.708], [8.993, 4.562, 10.509], [3.021, 3.514, 5.879], [6.78, 8.039, 11.156], [0.8, 4.905, 5.418], [6.016, 3.744, 14.521], [9.491, 3.573, 11.735], [4.583, 3.037, 12.033], [0.868, 6.426, 5.986], [3.351, 3.93, 12.605], [1.425, 3.586, 6.167], [3.498, 0.993, 8.509], [4.831, 1.484, 5.812], [4.603, 10.494, 7.878], [7.374, 10.373, 10.443], [6.742, 6.724, 6.795], [9.913, 8.779, 6.727], [4.023, 2.496, 8.111], [3.078, 0.778, 10.017], [0.977, 2.044, 12.765], [5.508, 7.614, 13.669], [6.65, 5.194, 14.923], [6.857, 8.356, 7.039], [5.409, 5.945, 11.48], [1.367, 5.293, 11.627], [9.57, 3.813, 9.207], [5.888, 3.4, 12.945], [1.055, 6.288, 7.605], [2.339, 5.147, 12.903], [6.282, 7.043, 12.318], [1.317, 7.613, 8.495], [7.9, 6.184, 14.499], [0.813, 2.128, 5.764], [8.099, 0.792, 13.46], [2.126, 0.716, 7.656], [4.323, 1.429, 12.116], [2.846, 9.584, 12.13], [6.137, 9.443, 6.043], [2.113, 8.905, 14.683], [1.403, 7.312, 10.042], [3.764, 0.082, 11.314], [9.724, 1.03, 11.122], [2.794, 6.608, 13.394], [5.452, 5.758, 7.166], [8.183, 1.532, 14.896], [3.242, 7.932, 6.374], [4.287, 6.706, 6.559], [4.918, 9.692, 10.613], [4.372, 2.923, 6.568], [5.309, 5.519, 8.772], [0.074, 2.322, 11.503], [7.687, 6.45, 12.92], [4.348, 4.391, 19.97], [7.758, 5.701, 18.312], [2.624, 3.324, 21.576], [4.374, 4.738, 22.062], [4.462, 5.685, 18.174], [9.619, 3.043, 19.433], [4.374, 9.986, 22.076], [6.128, 5.85, 21.782], [6.191, 8.42, 19.481], [9.623, 3.321, 21.58], [0.874, 4.736, 22.062], [2.636, 8.158, 19.567], [1.8, 2.033, 15.472], [2.624, 0.598, 21.78], [9.533, 8.316, 19.502], [4.373, 8.612, 23.548], [0.89, 0.435, 18.394], [7.87, 3.363, 23.535], [2.695, 7.944, 16.182], [6.094, 4.38, 18.034], [9.625, 2.07, 23.164], [2.623, 8.572, 21.592], [4.371, 3.366, 23.533], [0.875, 9.984, 22.076], [0.94, 1.912, 19.827], [4.65, 8.975, 16.286], [9.584, 9.836, 18.12], [2.864, 2.854, 19.486], [0.996, 6.884, 16.244], [7.876, 4.736, 22.066], [0.874, 6.17, 23.593], [2.554, 6.591, 18.153], [4.375, 0.927, 23.593], [6.121, 3.326, 21.578], [6.122, 8.574, 21.593], [0.652, 4.512, 19.519], [7.807, 7.136, 19.764], [0.875, 0.926, 23.594], [0.877, 3.365, 23.533], [6.371, 9.95, 18.093], [2.624, 7.317, 23.172], [6.187, 6.975, 17.788], [7.88, 6.17, 23.596], [9.624, 0.593, 21.785], [6.126, 0.599, 21.782], [0.793, 7.198, 19.679], [7.91, 4.402, 19.975], [0.596, 4.462, 16.672], [0.948, 9.683, 19.97], [9.626, 5.848, 21.778], [9.622, 8.57, 21.591], [4.374, 6.172, 23.592], [6.207, 3.019, 19.507], [7.873, 9.984, 22.078], [6.125, 2.074, 23.163], [8.151, 0.675, 16.238], [3.419, 2.662, 16.282], [4.845, 1.358, 16.512], [2.438, 9.296, 17.791], [2.625, 2.075, 23.162], [4.636, 1.815, 19.377], [2.623, 5.851, 21.777], [7.814, 1.803, 19.072], [7.899, 9.634, 20.015], [4.413, 10.495, 17.785], [7.875, 0.925, 23.598], [9.626, 7.317, 23.172], [0.874, 8.612, 23.548], [6.126, 7.319, 23.173], [4.301, 9.627, 19.802], [7.87, 8.61, 23.549], [7.505, 7.448, 15.462], [3.167, 3.975, 17.81], [4.459, 7.129, 19.642], [1.334, 4.519, 14.133], [2.661, 1.356, 17.976], [8.27, 0.486, 11.755], [9.633, 2.512, 14.982], [2.1, 8.298, 13.049], [0.452, 5.569, 15.286], [9.314, 5.551, 14.815], [9.86, 3.219, 16.601], [8.822, 4.044, 17.722], [0.751, 5.91, 18.163], [4.541, 3.76, 15.136], [7.064, 2.671, 15.091], [0.83, 2.73, 14.271], [7.995, 0.29, 17.969], [9.549, 6.699, 18.016], [9.598, 6.069, 10.701], [10.178, 1.93, 17.73], [5.639, 7.56, 15.544], [4.218, 6.461, 16.148]]}, "structure_after_r2SCAN": {"cell_angstrom": [10.5, 10.5, 29.0], "elements": "O Si O O O O Si O O O Si O O O Si O O Si O Si O Si O O O Si O Si Si O Si Si O O O O Si O O O O O Si O O O O O Si Si Si Si O O O O O O O O Si O O Si Si Si O O Si O Si O O Hf O Hf Hf Hf Hf O Hf O Hf Hf O O Hf O Hf O Hf O Hf O O Hf O O O Hf O Hf O O O O O O O O O O Hf O O O O O O O O O O O Hf Hf Hf O Hf O O Hf O O O O Hf O Hf O Hf O O O O O O O Al O Al Al O Al O Ti O O Al Al O O O Ti O", "tags": "010100001001101001000101011101000010001111011110110101011011111010010011112211221221121212112222111112212221122121222111122212211112121112222121111111111111111111111", "positions_angstrom": [[2.121, 7.28, 5.402], [6.358, 9.045, 10.11], [10.264, 1.556, 8.137], [7.467, 4.723, 10.298], [2.691, 8.242, 7.892], [8.355, 8.876, 6.957], [4.831, 10.38, 6.286], [0.05, 10.174, 6.177], [5.137, 3.436, 10.516], [6.27, 8.581, 8.525], [0.687, 0.964, 6.914], [0.699, 7.628, 12.486], [1.169, 2.647, 10.253], [10.127, 7.461, 5.774], [0.703, 6.566, 11.28], [0.096, 8.623, 8.189], [5.405, 4.219, 6.552], [5.85, 4.87, 10.18], [1.073, 3.748, 7.742], [0.381, 2.865, 8.897], [3.674, 9.359, 5.708], [9.057, 4.52, 10.563], [3.021, 3.514, 5.879], [6.815, 7.894, 11.199], [0.8, 4.905, 5.418], [6.33, 3.294, 14.49], [9.573, 3.496, 11.764], [4.777, 2.916, 12.014], [0.868, 6.426, 5.986], [3.63, 3.868, 12.677], [1.425, 3.586, 6.167], [3.498, 0.993, 8.509], [4.831, 1.484, 5.812], [4.603, 10.494, 7.878], [7.423, 10.21, 10.421], [6.742, 6.724, 6.795], [9.913, 8.779, 6.727], [4.023, 2.496, 8.111], [3.132, 0.709, 10.033], [1.088, 1.808, 12.61], [5.652, 7.181, 13.723], [6.915, 4.783, 14.894], [6.857, 8.356, 7.039], [5.426, 5.801, 11.461], [1.665, 5.302, 11.689], [9.575, 3.79, 9.233], [6.137, 3.148, 12.892], [1.055, 6.288, 7.605], [2.516, 4.979, 13.012], [6.399, 6.795, 12.305], [1.317, 7.613, 8.495], [8.141, 5.8, 14.38], [0.813, 2.128, 5.764], [8.336, 0.318, 13.385], [2.126, 0.716, 7.656], [4.422, 1.331, 12.117], [2.923, 9.543, 12.236], [6.137, 9.443, 6.043], [2.276, 8.695, 14.846], [1.448, 7.294, 10.043], [3.819, 0.001, 11.323], [9.742, 0.994, 10.987], [2.838, 6.419, 13.743], [5.452, 5.758, 7.166], [8.475, 1.026, 14.821], [3.242, 7.932, 6.374], [4.287, 6.706, 6.559], [4.94, 9.549, 10.66], [4.372, 2.923, 6.568], [5.309, 5.519, 8.772], [0.122, 2.238, 11.442], [7.807, 6.114, 12.826], [4.675, 3.421, 19.9], [8.086, 4.794, 18.279], [2.948, 2.327, 21.502], [4.699, 3.742, 21.988], [4.784, 4.83, 17.963], [9.935, 2.081, 19.367], [4.698, 8.989, 22.001], [6.453, 4.854, 21.707], [6.516, 7.524, 19.37], [9.947, 2.324, 21.506], [1.198, 3.739, 21.988], [2.977, 7.235, 19.462], [2.117, 1.532, 15.263], [2.948, -0.398, 21.705], [9.832, 7.432, 19.409], [4.697, 7.615, 23.473], [1.218, -0.501, 18.302], [8.194, 2.366, 23.46], [2.944, 7.249, 15.887], [6.418, 3.509, 17.97], [9.949, 1.073, 23.089], [2.948, 7.576, 21.518], [4.695, 2.37, 23.458], [1.199, 8.987, 22.001], [1.258, 0.936, 19.773], [4.882, 8.198, 16.271], [9.849, 9.013, 18.024], [3.146, 1.976, 19.37], [1.275, 6.282, 16.308], [8.2, 3.739, 21.991], [1.198, 5.174, 23.518], [2.86, 5.622, 18.149], [4.699, -0.07, 23.518], [6.445, 2.329, 21.504], [6.446, 7.577, 21.518], [1.046, 3.546, 19.462], [8.106, 6.205, 19.725], [1.199, -0.071, 23.519], [1.201, 2.368, 23.458], [6.704, 9.111, 18.004], [2.949, 6.32, 23.097], [6.573, 6.12, 17.648], [8.204, 5.173, 23.521], [9.948, -0.404, 21.71], [6.45, -0.398, 21.707], [1.096, 6.282, 19.648], [8.224, 3.448, 19.917], [0.844, 3.8, 16.582], [1.227, 8.731, 19.881], [9.95, 4.852, 21.703], [9.946, 7.573, 21.516], [4.698, 5.175, 23.517], [6.491, 2.128, 19.428], [8.197, 8.987, 22.003], [6.449, 1.077, 23.088], [8.424, 0.125, 16.141], [3.779, 1.838, 16.15], [5.158, 0.48, 16.378], [2.75, 8.42, 17.754], [2.949, 1.078, 23.087], [4.939, 0.895, 19.249], [2.947, 4.854, 21.702], [8.143, 0.908, 18.985], [8.214, 8.677, 19.959], [4.708, 9.69, 17.733], [8.199, -0.072, 23.523], [9.95, 6.32, 23.097], [1.199, 7.615, 23.473], [6.45, 6.322, 23.098], [4.638, 8.691, 19.741], [8.194, 7.614, 23.474], [7.78, 7.048, 15.357], [3.514, 3.092, 17.704], [4.82, 6.212, 19.483], [1.526, 4.154, 14.094], [2.942, 0.519, 17.818], [8.413, 0.25, 11.669], [9.948, 1.938, 14.918], [2.17, 8.283, 13.165], [0.599, 5.043, 15.337], [9.547, 5.151, 14.663], [10.285, 2.411, 16.58], [9.187, 3.154, 17.7], [1.09, 5.038, 18.196], [4.917, 3.118, 15.21], [7.412, 2.228, 14.991], [1.112, 2.343, 14.173], [8.29, -0.51, 17.79], [9.842, 5.828, 17.975], [9.774, 5.965, 10.809], [10.604, 1.084, 17.632], [5.937, 6.868, 15.553], [4.491, 5.712, 16.09]]}, "run_times": ["melt and quench of 2 cells with the learned potential PET-MAD, 64 runs (165 atoms): 2,324 to 6,083 s each on 4 vCPUs (AMD EPYC, Intel Xeon).", "r²SCAN relaxation, 128 runs (165 atoms): 109 to 715 s each on 16 vCPUs (AMD EPYC, Intel Xeon).", "HSE06 single point, 4 runs (165 atoms): 461 to 932 s each on 16 vCPUs (AMD EPYC, Intel Xeon)."]}